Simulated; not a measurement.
{"formula": "AgInSe2", "space_group": "I-42d", "property": "permittivity and refractive index", "units": {}, "notes": ["The starting structure is a measured one from the Crystallography Open Database, with 8 atoms in the primitive cell.", "A method without structure_from relaxed the crystal itself. Its time sums all of its runs on this crystal, with any search of magnetic orders. A method with structure_from starts from that ground state, whose runs its time leaves out, and so does one with relaxed_again_from, which then relaxes the crystal by its own method. Runs on elements and free atoms, which many crystals share, are mostly left out too. Machines differ, so like runs' times can differ severalfold. K-points are counted before symmetry."], "calculated": {"meta-GGAs": [{"method": "r²SCAN+rVV10 with independent particles and r²SCAN+rVV10's gap", "program": "dft", "structure_from": "r²SCAN+rVV10", "calculation": "an absorption spectrum", "qualified_as": {"electronic permittivity": "a mean over directions", "refractive index": "at long wavelengths; a mean over directions", "birefringence": "at long wavelengths; in size"}, "values": {"electronic permittivity": 8.9, "refractive index": 2.98, "birefringence": 0.0313}, "vCPU_hours": 0.34, "longest_run": "r²SCAN+rVV10 single point with independent-particle optics (8 atoms, 147 k-points, 40 empty bands): 4.6 min on 4 vCPUs (Intel Xeon)"}], "hybrid functionals": [{"method": "r²SCAN+rVV10 with independent particles and HSE06's gap", "program": "dft", "structure_from": "r²SCAN+rVV10", "calculation": "an absorption spectrum", "qualified_as": {"electronic permittivity": "a mean over directions", "refractive index": "at long wavelengths; a mean over directions", "birefringence": "at long wavelengths; in size"}, "values": {"electronic permittivity": 7.61, "refractive index": 2.76, "birefringence": 0.00514}, "vCPU_hours": 0.7, "longest_run": "r²SCAN+rVV10 single point with independent-particle optics (8 atoms, 147 k-points, 40 empty bands): 2.4 min on 4 vCPUs (AMD EPYC)"}], "GW and the Bethe–Salpeter equation": [{"method": "r²SCAN+rVV10 with independent particles and G₀W₀'s gap", "program": "dft", "structure_from": "r²SCAN+rVV10", "calculation": "an absorption spectrum", "qualified_as": {"electronic permittivity": "a mean over directions", "refractive index": "at long wavelengths; a mean over directions", "birefringence": "at long wavelengths; in size"}, "notes": ["A shift to G₀W₀'s gap, with no excitons to draw the absorption back down, tends to make the index and its dispersion too low, most where the gap is wide."], "values": {"electronic permittivity": 7.36, "refractive index": 2.71, "birefringence": 0.00863}, "vCPU_hours": 31, "longest_run": "G₀W₀@r²SCAN quasiparticle energies with their ground state (8 atoms, 128 k-points, 565 bands, 100 eV screening cutoff): 28 min on 60 vCPUs (AMD EPYC)", "notes_on_the_results": {"notes": ["The compact d levels of Ag converge very slowly with the basis in GW, so where they form a band edge, the gap rests on the DFT code's correction for that basis, and may be off by a few tenths of an eV."]}}]}, "without_a_value": [{"methods": ["the dielectric response, on PBE"], "why": "Our set-up doesn't run it: A permittivity needs an insulator, and this crystal has no gap, or almost none. That goes by its ground state in PBE, and not by the real crystal."}, {"methods": ["the dielectric response, on PBE+D3"], "why": "Our set-up doesn't run it: A permittivity needs an insulator, and this crystal has no gap, or almost none. That goes by its ground state in PBE+D3, and not by the real crystal."}, {"methods": ["the dielectric response, on r²SCAN+rVV10", "the dielectric response, on r²SCAN", "the dielectric response, on r²SCAN+D3", "the dielectric response, on r²SCAN+D4", "the electrons' response (functional: r2scan)"], "why": "It ran, and gave no value of this that we count. Its report says: This tool's values are printed only as calculated, and are too unsure to count as results. The response to a field didn't converge with the k-points."}, {"methods": ["a repeat of the dielectric response, on r²SCAN+rVV10"], "why": "It ran, and gave no value of this that we count. Its report says: The response to a field didn't converge with the k-points."}, {"methods": ["the dielectric response, on HSE06", "the dielectric response, on HSE06+D3", "the dielectric response, on HSEsol", "the dielectric response, on B3LYP", "the dielectric response, on r²SCANh"], "why": "It ran, and gave no value of this that we count. Its report says: This tool's values are printed only as calculated, and are too unsure to count as results. The response to a field didn't converge with the k-points of our usual mesh, and no finer one was run."}, {"methods": ["the dielectric response, on PBE0", "the dielectric response, on r²SCAN0"], "why": "It ran, and gave no value of this that we count. Its report says: This tool's values are printed only as calculated, and are too unsure to count as results. The response to a field didn't converge with the k-points of our usual mesh, nor with those of a finer one."}, {"methods": ["the dielectric response, on LDA"], "why": "Our set-up doesn't run it: A permittivity needs an insulator, and this crystal has no gap, or almost none. That goes by its ground state in LDA, and not by the real crystal."}, {"methods": ["the dielectric response, on PBEsol"], "why": "Our set-up doesn't run it: A permittivity needs an insulator, and this crystal has no gap, or almost none. That goes by its ground state in PBEsol, and not by the real crystal."}, {"methods": ["the dielectric response, on RPBE"], "why": "Our set-up doesn't run it: A permittivity needs an insulator, and this crystal has no gap, or almost none. That goes by its ground state in RPBE, and not by the real crystal."}, {"methods": ["the dielectric response, on revPBE"], "why": "Our set-up doesn't run it: A permittivity needs an insulator, and this crystal has no gap, or almost none. That goes by its ground state in revPBE, and not by the real crystal."}, {"methods": ["the dielectric response, on BLYP"], "why": "Our set-up doesn't run it: A permittivity needs an insulator, and this crystal has no gap, or almost none. That goes by its ground state in BLYP, and not by the real crystal."}, {"methods": ["the dielectric response, on revPBE+D3"], "why": "It ran, and gave no value of this that we count. Its report says: This tool's values are printed only as calculated, and are too unsure to count as results. In revPBE+D3 the gap is only 0.06 eV, which is under the limit that we set for relying on the response to a field."}, {"methods": ["the electrons' response (functional: pbesol)"], "why": "It gave no result. It stopped with an error."}, {"methods": ["the electrons' response (functional: hse06)"], "why": "It gave no result. The electrons, or their response, did not reach self-consistency."}]}